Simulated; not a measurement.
{"material": "amorphous Y₂₆Zr₂₆La₂₅Hf₂₃ oxide", "family": "amorphous high-κ oxides", "design": {"base": "Zr", "second": "Hf", "second_percent": 23, "third": "La", "third_percent": 25, "fourth": "Y", "fourth_percent": 26, "nitrogen": 0}, "nominal_atomic_percent": {"Hf": 8.38, "La": 9.11, "O": 63.57, "Y": 9.47, "Zr": 9.47}, "method": "One cell of this glass, which learned potentials quenched from the melt and DFT then relaxed. One cell's values scatter about the glass's. Springs kept the hot anions from pairing. So fast a quench leaves more disorder than a real glass has, and the composition may really crystallise or unmix. VASP then calculated the cells in r²SCAN+rVV10 at one k-point, without spin. A cell counts as relaxed if no force is over 0.15 eV/Å. A learned potential proposes how the ions follow a strain or a field, and directions in which it slides are pinned. That can leave one cell's modulus a fifth too high. The moduli are Voigt's averages, an upper bound. Neighbours are counted within 1.32 times the cation's usual distance to its three nearest anions, and their means are over the cations. The mean bond length averages each kind of bond's median. The formation energy is from the elements' crystals and molecules, whose runs had their own cutoff and k-meshes, with no correction. The electrons' responses are plain r²SCAN's. The spectrum is of independent electrons on a finer mesh, with the empty bands raised by HSE06's shift. Tauc's line is fitted where α is 30,000 to 200,000 per cm, and no gap is given where it ends well below the cells' lowest transitions. The index is at 633 nm, from ε∞ in a finite field, with that spectrum's dispersion.", "check_against_measurements": {"summary": "Against measurements on dense films and bulk glasses of oxides and oxynitrides, this method's mean error, and its root-mean-square error in a change, were: density 1% low and 5% (45 cases); Young's modulus 18% low and 21% (29 cases); index 1% high and 3% (34 cases); dielectric constant κ 3% low and 37% (76 cases); Tauc gap 13% low and 23% (31 cases, and 1 with no value). Over amorphous materials of all sorts, they were 1% high and 2% for 50 bond lengths, and 1% high and 13% for 53 coordination numbers. No formation energy or thermal conductivity was compared.", "properties": {"density": {"bar": "met", "least_change_taken_as_resolved": "12%"}, "Young's modulus": {"bar": "missed, with an error in a change of 21% (23% among films), against a bar of 11% and 64% for predicting no change", "least_change_taken_as_resolved": "26%"}, "refractive index": {"bar": "missed, with an error in a change of 4.1% among films, against a bar of 3.5% and 19% for predicting no change", "least_change_taken_as_resolved": "7%"}, "dielectric constant κ": {"bar": "missed, with an error in a change of 37% (45% among films), against a bar of 15% and 90% for predicting no change", "least_change_taken_as_resolved": "57%"}, "Tauc gap": {"bar": "missed, with an error in a change of 23%, against a bar of 9% and 39% for predicting no change", "least_change_taken_as_resolved": "26%"}, "mean bond length": {"bar": "missed, with an error in a change of 2.7% among films, against a bar of 2% and 22% for predicting no change", "least_change_taken_as_resolved": "4%"}, "mean coordination number": {"bar": "missed, with an error in a change of 13% (15% among films), against a bar of 10% and 69% for predicting no change", "least_change_taken_as_resolved": "17%"}}}, "atoms_in_the_cell": {"Hf": 8, "La": 9, "O": 61, "Y": 9, "Zr": 9}, "density_g_per_cm3": 6.647, "youngs_modulus_gpa": 108.789, "mean_coordination": 6.6, "mean_bond_length_angstrom": 2.273, "formation_energy_ev_per_atom": -3.767, "bulk_modulus_gpa": 100.139, "shear_modulus_gpa": 41.241, "failures": [], "structure_from_the_learned_potential": {"cubic_cell_side_angstrom": 10.986, "positions_angstrom": {"Hf": [[5.101, 1.168, 3.755], [7.672, 8.598, 10.764], [7.148, 6.347, 3.161], [10.951, 1.007, 6.1], [1.348, 1.181, 9.43], [1.581, 3.934, 0.488], [3.09, 6.563, 3.609], [3.242, 1.191, 6.269]], "La": [[1.913, 9.074, 7.848], [4.85, 2.996, 9.077], [8.76, 9.456, 3.333], [5.37, 4.684, 5.934], [8.688, 3.947, 7.822], [1.408, 3.758, 4.389], [1.671, 4.523, 7.831], [10.523, 6.621, 9.703], [7.246, 1.094, 0.64]], "O": [[9.479, 8.218, 0.517], [1.366, 10.602, 5.733], [7.186, 9.818, 1.502], [9.312, 8.207, 5.764], [2.282, 10.905, 10.759], [6.435, 8.389, 3.903], [0.952, 6.385, 4.099], [1.499, 0.376, 2.164], [6.019, 0.935, 7.985], [5.345, 1.679, 1.859], [2.392, 2.911, 9.54], [8.982, 8.735, 8.846], [3.443, 8.263, 4.815], [10.843, 1.505, 8.064], [0.357, 2.143, 0.107], [8.999, 7.132, 3.208], [6.042, 3.551, 0.034], [6.855, 7.168, 1.092], [7.12, 0.815, 4.14], [2.618, 5.386, 1.857], [10.419, 1.726, 4.308], [4.667, 5.974, 10.733], [0.237, 10.278, 9.392], [3.163, 2.827, 1.172], [3.106, 8.04, 2.069], [9.122, 6.196, 7.402], [5.139, 8.981, 10.662], [4.146, 10.553, 2.634], [9.066, 0.308, 6.59], [3.161, 1.554, 4.251], [6.012, 7.111, 6.59], [9.687, 10.973, 1.474], [4.923, 10.965, 5.517], [4.36, 2.674, 6.707], [3.245, 5.047, 4.91], [8.6, 5.315, 10.195], [10.834, 5.148, 0.782], [8.52, 1.994, 9.776], [0.729, 3.311, 2.342], [0.231, 9.025, 2.912], [1.905, 5.45, 10.168], [7.235, 10.41, 9.826], [0.82, 6.968, 7.249], [4.428, 9.103, 7.648], [8.891, 2.509, 1.946], [4.768, 0.873, 10.447], [6.904, 7.297, 9.316], [7.003, 9.598, 6.583], [2.869, 7.797, 9.37], [0.989, 7.714, 0.385], [7.507, 5.16, 4.716], [7.558, 2.686, 6.111], [6.455, 4.656, 8.551], [1.542, 2.342, 6.306], [5.585, 3.156, 3.94], [2.794, 0.394, 8.114], [7.154, 4.716, 1.999], [10.71, 4.545, 5.93], [3.862, 5.198, 7.774], [10.68, 4.283, 9.049], [5.04, 6.148, 3.157]], "Y": [[9.503, 3.55, 0.036], [4.919, 4.025, 1.939], [5.285, 8.7, 1.9], [0.387, 9.784, 0.652], [2.122, 9.852, 3.661], [10.864, 6.88, 2.156], [7.85, 3.138, 3.89], [4.802, 6.95, 8.606], [9.214, 0.05, 8.812]], "Zr": [[10.532, 6.567, 5.79], [3.439, 0.849, 1.111], [10.738, 1.547, 2.258], [5.231, 10.378, 9.188], [7.041, 0.715, 6.269], [5.323, 8.789, 5.672], [7.997, 7.869, 7.339], [2.865, 6.929, 0.209], [6.708, 5.459, 10.683]]}}, "structure_relaxed_by_dft": {"cubic_cell_side_angstrom": 10.963, "positions_angstrom": {"Hf": [[5.105, 1.149, 3.751], [7.669, 8.585, 10.764], [7.133, 6.34, 3.163], [10.923, 1.012, 6.084], [1.36, 1.174, 9.41], [1.574, 3.937, 0.459], [3.063, 6.55, 3.615], [3.228, 1.185, 6.247]], "La": [[1.915, 9.036, 7.805], [4.842, 2.988, 9.066], [8.729, 9.447, 3.361], [5.374, 4.665, 5.915], [8.681, 3.931, 7.82], [1.408, 3.736, 4.338], [1.676, 4.515, 7.785], [10.506, 6.622, 9.668], [7.226, 1.09, 0.628]], "O": [[9.47, 8.192, 0.556], [1.375, 10.592, 5.733], [7.166, 9.794, 1.517], [9.274, 8.205, 5.752], [2.281, 10.878, 10.738], [6.432, 8.363, 3.904], [0.958, 6.381, 4.083], [1.495, 0.382, 2.155], [6.018, 0.926, 7.998], [5.32, 1.69, 1.862], [2.393, 2.915, 9.518], [8.982, 8.711, 8.859], [3.436, 8.241, 4.82], [10.831, 1.507, 8.047], [0.355, 2.132, 0.086], [8.995, 7.105, 3.239], [6.047, 3.532, 0.044], [6.856, 7.156, 1.108], [7.116, 0.778, 4.138], [2.605, 5.377, 1.849], [10.368, 1.678, 4.271], [4.665, 5.966, 10.735], [0.262, 10.25, 9.339], [3.145, 2.84, 1.175], [3.071, 8.035, 2.088], [9.105, 6.19, 7.387], [5.118, 8.962, 10.662], [4.151, 10.522, 2.639], [9.05, 0.308, 6.583], [3.155, 1.551, 4.221], [6.008, 7.085, 6.578], [9.652, 0.014, 1.357], [4.898, 10.935, 5.525], [4.366, 2.652, 6.694], [3.242, 5.008, 4.884], [8.586, 5.322, 10.164], [10.813, 5.163, 0.76], [8.499, 2.025, 9.733], [0.66, 3.322, 2.301], [0.205, 9.041, 2.913], [1.908, 5.455, 10.127], [7.221, 10.382, 9.817], [0.811, 6.942, 7.21], [4.418, 9.059, 7.63], [8.843, 2.495, 1.94], [4.756, 0.872, 10.441], [6.885, 7.306, 9.308], [6.986, 9.581, 6.596], [2.873, 7.777, 9.343], [0.991, 7.71, 0.372], [7.511, 5.144, 4.708], [7.553, 2.678, 6.109], [6.435, 4.663, 8.542], [1.531, 2.347, 6.278], [5.598, 3.137, 3.943], [2.835, 0.395, 8.103], [7.147, 4.719, 1.979], [10.651, 4.515, 5.863], [3.855, 5.172, 7.763], [10.677, 4.261, 9.047], [5.028, 6.141, 3.158]], "Y": [[9.476, 3.562, 0.054], [4.908, 4.02, 1.953], [5.269, 8.671, 1.908], [0.394, 9.768, 0.634], [2.117, 9.832, 3.652], [10.831, 6.883, 2.138], [7.872, 3.121, 3.894], [4.804, 6.914, 8.592], [9.2, 0.062, 8.808]], "Zr": [[10.474, 6.545, 5.75], [3.429, 0.86, 1.126], [10.699, 1.532, 2.225], [5.201, 10.354, 9.176], [7.025, 0.713, 6.274], [5.304, 8.767, 5.672], [7.97, 7.858, 7.349], [2.86, 6.928, 0.208], [6.7, 5.447, 10.687]]}}, "run_times": ["melt and quench on the learned potential PET-MAD-S 1.6 (with VASP's single points, to correct its pressure), 6 runs (96 to 99 atoms): 7,397 to 14,167 s each on 4 vCPUs (AMD EPYC).", "r²SCAN+rVV10 relaxation in VASP, 6 runs (96 to 99 atoms): 425 to 1,231 s each on 16 vCPUs (AMD EPYC, Intel Xeon).", "r²SCAN response to a field in VASP, 4 runs (96 to 99 atoms): 2,444 to 4,095 s each on 16 vCPUs (AMD EPYC).", "r²SCAN+rVV10 force constants in VASP, 4 runs (96 to 99 atoms): 714 to 1,857 s each on 16 vCPUs (AMD EPYC, Intel Xeon).", "r²SCAN+rVV10 elastic constants in VASP, 6 runs (96 to 99 atoms): 1,288 to 3,634 s each on 16 vCPUs (AMD EPYC, Intel Xeon).", "HSE06 levels in VASP, 4 runs (96 to 99 atoms): 315 to 527 s each on 16 vCPUs (AMD EPYC, Intel Xeon).", "r²SCAN optical spectrum in VASP, 4 runs (96 to 99 atoms): 710 to 2,157 s each on 16 vCPUs (AMD EPYC, Intel Xeon)."]}